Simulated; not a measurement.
{"formula": "Rb2CrPu3O12", "space_group": "C2/m", "property": "refractive index and optical absorption", "method": {"name": "r²SCAN by independent particles, moved to HSE06's gap, without excitons, local fields, phonons or spin–orbit coupling", "program": "dft", "known_error": "We have no test on magnets, and in our tests on 54 other crystals with direct gaps over 1.2 eV, it missed the refractive index measured below the gap by 3% on average."}, "notes": ["Spin–orbit coupling, which is left out, splits a partly filled f shell, and may change the gap and this spectrum markedly.", "HSE06 can hold up moments and open a false gap in a compound that is really a metal, as many with one d electron or a mixed valence are.", "The onsets share the error of HSE06's gap. We have no test on such magnets, and in our tests on four magnetic dioxides of actinides HSE06 missed the measured gap by 0.3 eV on average.", "The remaining notes are on the crystal's structure and ground state.", "A partly filled 5f shell has several states in r²SCAN, and a calculation can end in one that is up to 0.1 eV per atom above the lowest, with another gap and another ranking of the magnetic orders. An order of the 5f electrons can distort a crystal far more here than it really does: in our tests it strained a cubic one by 3.5%.", "r²SCAN puts the filled 5f levels of plutonium too high and the empty ones too low, so the real gap may be much wider than r²SCAN's, as it was by 1.5 to 2 eV in our tests of three dioxides.", "r²SCAN can choose the wrong magnetic order, or give one to a crystal that really has none."], "caution": "Some of these results are doubtful; see the notes after them.", "structure": {"cell": {"a": 12.266, "b": 7.764, "c": 7.367, "beta": 120.83}, "sites": [["Rb", "4i", 0.3607, 0, 0.6165], ["Cr", "2a", 0, 0, 0], ["Pu", "2c", 0, 0, 0.5], ["Pu", "4e", 0.25, 0.25, 0], ["O", "4i", 0.0561, 0, 0.295], ["O", "4i", 0.3267, 0, 0.067], ["O", "8j", 0.1234, 0.1806, 0.061], ["O", "8j", 0.1312, 0.184, 0.6648]], "relaxed_in": "r²SCAN", "starting_structure": "a calculated one from the Alexandria database"}, "values": {"refractive_index_at_long_wavelengths": 2.36, "electronic_permittivity": 5.59, "refractive_index_at_589_nm": 2.95, "refractive_index_at_589_nm_by_polarisation": {"at 50° from c": 2.74, "at 19° from a": 2.88, "along b": 3.2}, "birefringence_at_long_wavelengths": 0.119, "birefringence_at_589_nm": 0.459, "abbe_number": null, "onset_of_direct_absorption_at_1_per_μm_eV": 2.05, "onset_above_band_gap_eV": 0.12, "onset_of_direct_absorption_at_10_per_μm_eV": 2.31, "direct_absorption_at_589_nm_per_μm": 2.9, "efficiency_of_an_ideal_solar_cell_0.5_μm_thick_by_direct_absorption_percent": 20.9}, "ground_state": {"method": "r²SCAN", "program": "dft", "energy_above_hull_meV_per_atom": 157, "magnetic_order": "ferromagnetic"}, "notes_on_the_results": {"notes": ["Every transition is moved up by 1.32 eV, which makes the least direct gap 1.93 eV, as in HSE06. That is also its band gap.", "The transition across r²SCAN's least direct gap, at Γ, is forbidden or nearly so: its Kane energy 2|p|²/m is under 0.01 eV. No transition at that point up to 3.0 eV higher has a mean Kane energy of 1 eV.", "Some polarisation reaches 1 per μm at 2.03 eV, and at 2.14 eV all of them do, a spread of 0.11 eV. The first polarisation lies along b and the last perpendicular to the bc plane, 90° apart.", "Up to 9 eV, the mean ε₂, smoothed by 0.1 eV, has peaks of 4.9 at 2.6 eV, 4.4 at 4.1 eV and 4.6 at 6.6 eV.", "Light of 589 nm lies above the direct gap, so the index there is the real part of a complex one, which we haven't tested and which can change fast with the wavelength. The mean index rises by 0.2825 from 656 to 486 nm, for an Abbe number of 6.9, which doesn't count, since the crystal absorbs at or near those wavelengths.", "Sunlight (AM1.5G) offers 16.3 mA/cm² above the band gap of 1.93 eV, of which a film 500 nm thick on a mirror, with no reflection at its front, absorbs 14.0. With only the radiative loss of a perfect absorber with that gap, a film's efficiency would be 20.9%. That is as uncertain as the absorption near the edge.", "The shift exceeds the gap that it corrects, so the strength of the absorption near the edge is uncertain. Where that absorption is strong, the index is uncertain too, even at long wavelengths. In a magnet one shift for all transitions is crude, and those within an ion's own shell, which colour many such crystals, are missing. With Pu, spin–orbit coupling could lower the edge by anything from almost nothing to about 1.2 eV, and no value from this spectrum is corrected for that. If p, d or f levels of Pu form a band edge, spin–orbit coupling mixes them, which can brighten a weak or forbidden transition, though not one that parity forbids, and can shrink the spread between polarisations. r²SCAN misplaces the f levels of Pu, so the transitions from or to them are unreliable.", "The remaining notes are on the crystal's structure and ground state.", "The crystal's relaxation began in space group R-3m with 18 atoms in the primitive cell, and didn't keep that symmetry.", "The ground state's moments on plutonium are the spins alone, without the orbital moments that spin–orbit coupling brings. The real moments on plutonium, and their order, may be quite different, or they may vanish."]}, "run_times": {"this_property": ["HSE06 single point with band energies, 2 runs (18 atoms, 3×3×3 k-mesh, bands at 5 k-points, spin-polarised): 6.0 to 8.3 min each on 16 vCPUs (Intel Xeon).", "PBEsol+U single point, 2 runs (18 atoms, 2×2×2 k-mesh, spin-polarised): 20 to 23 s each on 4 vCPUs (Intel Xeon).", "PBEsol+U search for the lowest filling of the orbitals (18 atoms, 2×2×2 k-mesh, spin-polarised, light settings): 95 s on 4 vCPUs (Intel Xeon).", "r²SCAN single point with independent-particle optics, 2 runs (18 atoms, 5×5×5 k-mesh, spin-polarised): 2.4 min (1 k-point for the optics, 66 empty bands) and 14 min (103 empty bands, k·p interpolation between the k-points) on 16 vCPUs (Intel Xeon).", "Together these used 8.3 vCPU-hours."]}}